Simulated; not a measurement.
{"formula": "Cs2SnTeS2", "space_group": "C2/m", "property": "spin–orbit splittings at the band edges", "method": {"name": "r²SCAN with spin–orbit coupling", "program": "dft", "known_error": "In our tests on 11 semiconductors with no atom heavier than tellurium, r²SCAN's split-off energies were typically 5% under the measured ones (in Carrier and Wei, arXiv:cond-mat/0403409), while its gaps are usually too narrow, and its spin splittings have had only one test against measurement (Sakano et al., arXiv:1205.3005)."}, "notes": ["The bands, and so the gap, were made self-consistent with spin–orbit coupling, with no atom moved.", "The crystal has an inversion, which with time reversal keeps every level twofold, so no band's spins are split.", "Coordinates of k are in the reciprocal axes of the conventional cell.", "The remaining notes are on the crystal's structure and ground state.", "The gap in r²SCAN+rVV10 is typically 20 to 30% too narrow, by our tests."], "structure": {"cell": {"a": 14.466, "b": 7.48, "c": 10.585, "beta": 125.39}, "sites": [["Cs", "4i", 0.0715, 0, 0.3569], ["Cs", "4i", 0.2701, 0, 0.1439], ["Sn", "4i", 0.3818, 0, 0.813], ["Te", "4i", 0.4013, 0, 0.5763], ["S", "4g", 0, 0.2567, 0], ["S", "4i", 0.2033, 0, 0.7684]], "relaxed_in": "r²SCAN+rVV10", "starting_structure": "a calculated one from the Open Quantum Materials Database"}, "values": {"r²SCAN_gap_without_the_coupling_eV": 2.04, "r²SCAN_gap_with_the_coupling_eV": 1.98, "valence_top_at": "zone-boundary point k = (1, 0, 0)", "conduction_bottom_at": "Γ", "valence_spin_splitting_meV": 0, "valence_spin_splitting_coefficient_α_eV_Å": 0, "conduction_spin_splitting_meV": 0, "conduction_spin_splitting_coefficient_α_eV_Å": 0}, "ground_state": {"method": "r²SCAN+rVV10", "program": "dft", "energy_above_hull_meV_per_atom": 0, "magnetic_order": "none"}, "notes_on_the_results": {"notes": ["Without the coupling, the valence edge at the zone-boundary point k = (1, 0, 0) has three levels within 410 meV. With it, the second pair of levels there lies 316 meV lower than the first, and the third 584 meV lower. The closest fit to one threefold level has a split-off energy of 325 meV. That doesn't count as a value, since levels so far apart may be unrelated, and fit by chance.", "Without the coupling, the conduction edge isn't a threefold level that lies clear of the other bands, so it gets no split-off energy."]}, "run_times": {"this_property": ["r²SCAN single point, 2 runs (12 atoms): 34 s (24 k-points) and 81 s (96 k-points) on 4 vCPUs (Intel Xeon).", "r²SCAN single point with band energies (12 atoms, 24 k-points, bands at 65 k-points): 11 s on 16 vCPUs (Intel Xeon).", "r²SCAN single point with band energies, 2 runs (12 atoms, 24 k-points, bands at 22 k-points): 19 to 52 s each on 4 vCPUs (Intel Xeon).", "r²SCAN+SOC single point with band energies (12 atoms, 24 k-points, with a search for the band edges over many further k-points): 31 s on 16 vCPUs (Intel Xeon).", "Together these used 24 vCPU-minutes."]}}